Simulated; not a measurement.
{"formula": "Tl4CePm3S8", "space_group": "R-3m", "property": "magnetic ground state among collinear orders", "method": {"name": "r²SCAN+rVV10", "program": "our DFT code", "known_error": "On compounds of Ce, Yb and the actinides in our tests, it told rightly whether a magnet has a net moment or is an antiferromagnet in 29 of 41, and gave moments to 30 of 43 that have no magnetic order. Its competing phases and elements may have used any of our builds. Put on one zero, their energies agreed within 0.13 meV per atom in nine of ten, but about one magnetic run in fifty ended in another state."}, "notes": ["The moments are spins alone, and a site's is that within a sphere whose radius is about 0.4 of its atom's shortest bond.", "Pm is calculated as trivalent, with its 4f electrons held in the core, so their moment and levels are left out. Its PAW file is pslibrary's, regenerated with an added f projector that was set by agreement with VASP.", "r²SCAN leaves the 4f electron of trivalent Ce at the Fermi level, which can make an insulator a metal. A partly filled 4f shell has several states in r²SCAN, and a calculation can end in one that is up to 0.1 eV per atom above the lowest.", "The ground state leaves out spin–orbit coupling, which may narrow or close its gap.", "The moment on Ce is the spin alone, without the orbital moment, which opposes the spin and is usually larger."], "caution": "Some of these results are doubtful; see the notes after them.", "structure": {"cell": {"a": 8.265, "c": 22.268}, "sites": [["Tl", "3a", 0, 0, 0], ["Tl", "9e", 0.5, 0, 0], ["Ce", "3b", 0, 0, 0.5], ["Pm", "9d", 0.5, 0, 0.5], ["S", "6c", 0, 0, 0.2352], ["S", "18h", 0.1653, 0.8347, 0.0979]], "relaxed_in": "r²SCAN+rVV10", "starting_structure": "a calculated one from the Alexandria database"}, "values": {"magnetic_order_without_the_4f_moments_of_Pm": "ferromagnetic", "kind_of_order_is_decided_in_this_method": false, "net_moment_without_the_4f_moments_of_Pm_μB_per_formula_unit": 1.0, "magnetisation_without_the_4f_moments_of_Pm_T": 0.027, "site_moments_without_the_4f_moments_of_Pm_μB": {"Ce": 0.99}, "list_of_orders": [{"order": "spins opposed in 2/3 of the Ce–Ce pairs at 8.27 Å and 1/3 at 8.82 Å", "energy_meV_per_magnetic_atom": -213}, {"order": "spins opposed in none of the Ce–Ce pairs at 8.27 Å and all at 8.82 Å", "energy_meV_per_magnetic_atom": -213}, {"order": "spins opposed in 2/3 of the Ce–Ce pairs at 8.27 Å and 2/3 at 8.82 Å", "energy_meV_per_magnetic_atom": -212}, {"order": "parallel spins", "energy_meV_per_magnetic_atom": 0}]}, "ground_state": {"method": "r²SCAN+rVV10", "program": "our DFT code", "energy_above_hull_meV_per_atom": 0}, "notes_on_the_results": {"notes": ["By their coarse meshes of k-points, the list's energies can be several meV off.", "The magnetic order is undecided, since the lowest states are too close to rank with confidence. One of them has opposed spins and no net moment, and the values are for another.", "This is the lowest state found from five collinear starts. The list's distances and energies, per Ce, are from rougher runs with fewer k-points, on the structure relaxed from parallel spins. With the full k-points, and relaxed only where that promised a gain, the best other state lies 0.6 meV per Ce higher. The list leaves out the state without moments, which lies at +651.", "Started afresh as the opposed orders were, parallel spins lie at −142 meV per Ce too, with another filling of the orbitals. So the differences from parallel spins in the list aren't couplings of the spins, and the order is in doubt.", "Its bands and formation energy have no values with spin–orbit coupling, since VASP, which has to add it for this crystal, doesn't find our DFT code's gap, or its lack of one.", "Beside the open 4f shell of trivalent Ce, the gap in r²SCAN+rVV10 usually opens at the 4f levels, and one of this size was typically a third of HSE06's in our tests."]}}